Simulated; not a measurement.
{"formula": "CrTa2Se2S4", "space_group": "R3m", "property": "magnetic ground state among collinear orders", "method": {"name": "r²SCAN+rVV10", "program": "dft", "known_error": "On metals of V to Ni other than oxides and halides in our tests, it told rightly whether a magnet has a net moment or is an antiferromagnet in 82 of 96, made strong magnets' net moments 14% too large on average, and gave moments to 13 of 22 that have no magnetic order. Its competing phases and elements may have used any of our builds. Put on one zero, their energies agreed within 0.13 meV per atom in nine of ten, but about one magnetic run in fifty ended in another state."}, "notes": ["The moments are spins alone, and a site's is that within a sphere whose radius is about 0.4 of its atom's shortest bond.", "A label such as Ta1 counts that element's sites, in the structure's order.", "The values with spin–orbit coupling rest on a further run, with no atom moved and the spins started along c. All the others leave it out.", "The polarisation is averaged over about 0.1 eV.", "Moments that are too large can reverse the polarisation's sign, as they do in iron.", "In our tests, without rVV10, r²SCAN made most magnetic metals' net moments too large, a few by over half. A weak moment can be several times too large, and even a large one may not be real.", "Without a U, r²SCAN+rVV10 can turn an insulating sulfide or selenide with moments into a metal, as r²SCAN did GaV₄S₈ in our tests, though most such metals had no gap in HSE06 either."], "caution": "Some of these results are doubtful; see the notes after them.", "values": {"magnetic_order": "ferrimagnetic", "kind_of_order_is_decided_in_this_method": true, "net_moment_μB_per_formula_unit": 0.01, "magnetisation_T": 0.001, "site_moments_μB": {"Cr": [2.17, -2.17], "Ta1": -0.29, "Ta2": 0.29, "Se1": [0.07, -0.07], "Se2": [0.07, -0.07]}, "spin_polarisation_at_fermi_level_percent": 0, "with_spin_orbit": {"sizes_of_spin_moments_μB": {"Cr": 2.17, "Ta": 0.26}}, "without_it_on_the_same_k_points": {"sizes_of_spin_moments_μB": {"Cr": 2.17, "Ta": 0.3}}}, "structure": {"cell": {"a": 3.319, "c": 56.325}, "sites": [["Cr", "3a", 0, 0, 0], ["Ta", "3a", 0, 0, 0.2217], ["Ta", "3a", 0, 0, 0.4451], ["Se", "3a", 0, 0, 0.3056], ["Se", "3a", 0, 0, 0.3611], ["S", "3a", 0, 0, 0.0841], ["S", "3a", 0, 0, 0.1395], ["S", "3a", 0, 0, 0.5274], ["S", "3a", 0, 0, 0.5827]], "relaxed_in": "r²SCAN+rVV10", "starting_structure": "a calculated one from the Alexandria database"}, "ground_state": {"method": "r²SCAN+rVV10", "program": "dft", "energy_above_hull_meV_per_atom": 70}, "notes_on_the_results": {"notes": ["By their coarse meshes of k-points, the list's energies can be several meV off.", "The runs in the list of orders had another structure, spin state or filling of the orbitals than the ground state, so their energies don't measure the coupling of its spins.", "The crystal's relaxation began in space group P3m1 with 9 atoms in the primitive cell, and didn't keep that symmetry.", "Its opposed Cr and Ta moments are equal, as in an antiferromagnet, and it counts as ferrimagnetic only because no symmetry relates their sites. Spins are opposed in 2/3 of the Cr–Cr pairs at 3.32 Å.", "This is the lowest state found from 21 collinear starts. The list's distances and energies, per Cr, are from rougher runs with fewer k-points, on one structure from earlier in the search, far from the final one. With the two compared states relaxed and with the full k-points, this state lies 118 meV per Cr below parallel spins.", "Parallel spins gain 89 meV per Cr on leaving the crystal's symmetry, under which the electrons share a degenerate level's orbitals equally. That comes from filling some of those orbitals rather than others, together with the distortion, and mostly from the filling if the atoms hardly move. The comparison of the orders allows for it."]}}